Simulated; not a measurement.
{"material": "P-3m1 Sb₂Te(0001) on R-3m Y₂C(0001)", "family": "joints between two conductors", "design": {"substrate": "Y2C", "film": "Sb2Te", "fit": 1}, "method": "One abrupt interface between two stoichiometric slabs in vacuum, at 0 K, with the film strained to the substrate. Indices are on the axes of each space group's standard setting. Each crystal was relaxed beforehand in r²SCAN+rVV10 in VASP. The learned potential PET-MAD ranked its faces and endings, and with D3 chose the arrangement, and but for magnetic metals and some other magnets set the film's thinning and inner displacements and each slab's far face, which DFT holds as they are. r²SCAN+rVV10 in our DFT code (PAW, 480 eV, dipole correction) relaxed up to 6 Å on each side of the interface, and the same atoms of each slab alone, for up to three pairs of endings. The values are those of the pair with the highest work of separation less the cost of its two cuts, which is the potential's less what the bare slabs gain in DFT.", "check_against_measurements": {"summary": "The works were compared with published values for 30 pairs. The 6 pairs of solid elements, whose values rest on estimated surface energies, were 0.27 J/m² off (root mean square), but the 24 of a metal on a carbide, nitride or boride, mostly measured as liquid drops and then raised by 28% (the median by which the solid metals' calculated surface energies exceed their liquids' measured surface tensions), were 1.3 J/m² too high on average, and their differences hardly beat predicting none (1.15 against 1.26 J/m²). The work functions of 41 faces, nearly all of elements, were 0.31 eV off, and 0.11 eV too low on average. Works between other compounds, and the distance, are unchecked. About a fifth of the library was added after this comparison: most of its magnets, ordered alloys and semimetals, every crystal of over 24 atoms, and those with Pr, Nd or a noble gas.", "properties": {"work of separation": {"bar": "missed, with an error in a change of 1.18 J/m², against a bar of 0.45 and 1.44 for predicting no change", "least_change_taken_as_resolved": "1.45 J/m²"}, "contact potential": {"bar": "missed, with an error in a change of 0.41 eV, against a bar of 0.30 and 0.82 for predicting no change", "least_change_taken_as_resolved": "0.45 eV"}}}, "warnings": ["Nothing tests how far the two crystals would react in time, or whether this interface could be grown. Other faces, endings or oxygen contents can give very different values."], "caution": "Some of these results are doubtful; see the notes after them.", "substrate": {"formula": "Y2C", "space_group": "R-3m", "lattice_lengths_A": [3.61, 3.61, 18.305], "face": "(0001)", "cells_in_the_ending": 1, "outer_planes_before_relaxing": "Y, C at 1.3 Å, Y at 2.7 Å", "on_the_relaxed_bare_face": "each element's outermost atom lies at a depth of 0.0 Å for Y and 1.2 Å for C", "bare_work_function_eV": 4.01}, "film": {"formula": "Sb2Te", "space_group": "P-3m1", "lattice_lengths_A": [4.316, 4.316, 17.768], "face": "(0001)", "cells_in_the_ending": 1, "outer_planes_before_relaxing": "Te, Sb at 1.7 Å", "on_the_relaxed_bare_face": "each element's outermost atom lies at a depth of 0.0 Å for Te and 1.7 Å for Sb", "note": "The lattice lengths are the unstrained crystal's, and the bare levels the strained film's.", "bare_work_function_eV": 4.47}, "fit": "9 cells of Sb₂Te(0001) on 13 of Y₂C(0001), with [2-1-10] along [52-70], in 146.7 Å² and 159 atoms; the film is strained by +0.5% and +0.5% in the plane and −0.6% along its normal", "values": {"work_of_separation_J_per_m2": 2.2, "shortest_distance_across_A": 2.99, "contact_potential_eV": 0.46}, "standard_errors": {"contact_potential_eV": 0.07}, "definitions": {"work_of_separation_J_per_m2": "The energy to part the interface into two relaxed slabs, with the film still strained.", "shortest_distance_across_A": "The shortest distance between an atom of the substrate and one of the film.", "contact_potential_eV": "The film's work function less the substrate's, on the bare faces that join.", "standard_errors": "Rough allowances for tied endings, a field in a slab, charge in r²SCAN's bands or a semimetal's gap on the k-mesh. They aren't statistical, and leave out the method's own error."}, "search": ["the learned potential PET-MAD, with D3's dispersion, relaxed 32 placings of 2 pairs of endings, and has a work of separation of 1.88 J/m² for this one", "Y₂C ends, before relaxing and in one cell of its face, in Y, C at 1.3 Å, Y at 2.7 Å", "Sb₂Te ends, before relaxing and in one cell of its face, in Te, Sb at 1.7 Å"], "other_endings": ["in the same DFT with Sb₂Te ending in Sb, Sb at 1.5 Å, which ranks 0.32 J/m² behind: contact potential +0.38 eV and work of separation 1.88 J/m², with a bare work function of 4.39 eV for Sb₂Te and Sb–Y nearest across (its joined cell's furthest atom, of Sb, moved 2.04 Å; less sure, for a rearranged joined cell and an unsettled relaxation)"], "bonding": "shortest distance across 2.99 Å (Te–Y, the film's atom first); contacts within 1.17 times their covalent radii and 0.7 Å of both atoms' shortest: Te–Y 17.7 per nm² at 2.99–3.65 Å, Sb–Y 6.1 per nm² at 3.07–3.68 Å", "structure": {"cell_A": [[-3.61, 12.506, 0.0], [-9.025, -9.38, 0.0], [0.0, 0.0, 40.32]], "symbols": "Y C Y Y C Y Y C Y Y C Y Y C Y Y C Y Y C Y Y C Y Y C Y Y C Y Y C Y Y C Y Y C Y Y C Y Y C Y Y C Y Y C Y Y C Y Y C Y Y C Y Y C Y Y C Y Y C Y Y C Y Y C Y Y C Y Sb Sb Sb Sb Te Sb Te Sb Te Sb Sb Sb Sb Te Sb Te Sb Te Sb Sb Sb Sb Te Sb Te Sb Te Sb Sb Sb Sb Te Sb Te Sb Te Sb Sb Sb Sb Te Sb Te Sb Te Sb Sb Sb Sb Te Sb Te Sb Te Sb Sb Sb Sb Te Sb Te Sb Te Sb Sb Sb Sb Te Sb Te Sb Te Sb Sb Sb Sb Te Sb Te Sb Te", "substrate_atoms": 78, "positions_from_the_learned_potential_A": [[-7.2, -4.16, 6.94], [-5.4, -5.2, 8.23], [-7.2, -6.24, 9.62], [-5.38, -5.24, 13.01], [-7.2, -6.26, 14.43], [-7.17, -4.14, 15.56], [-9.01, -1.03, 6.94], [-7.21, -2.07, 8.23], [-9.01, -3.11, 9.62], [-7.24, -2.1, 12.89], [-9.02, -3.19, 14.28], [-9.06, -1.15, 15.56], [-10.81, 2.1, 6.94], [-9.01, 1.06, 8.23], [-10.81, 0.01, 9.62], [-9.12, 1.05, 13.02], [-10.88, -0.06, 14.42], [-10.87, 1.99, 15.86], [-5.4, -1.03, 6.94], [-3.6, -2.07, 8.23], [-5.4, -3.11, 9.62], [-3.58, -2.05, 13.03], [-5.41, -3.09, 14.28], [-5.52, -1.01, 15.56], [-7.2, 2.1, 6.94], [-5.4, 1.06, 8.23], [-7.2, 0.01, 9.62], [-5.46, 1.09, 13.01], [-7.31, -0.01, 14.28], [-7.33, 2.01, 15.71], [-9.01, 5.22, 6.94], [-7.21, 4.18, 8.23], [-9.01, 3.14, 9.62], [-7.26, 4.16, 13.1], [-9.08, 3.1, 14.47], [-9.01, 5.23, 15.77], [-3.59, 2.1, 6.94], [-1.79, 1.06, 8.23], [-3.59, 0.01, 9.62], [-1.81, 1.03, 13.16], [-3.67, 0.03, 14.43], [-3.69, 2.09, 15.77], [-5.4, 5.22, 6.94], [-3.6, 4.18, 8.23], [-5.4, 3.14, 9.62], [-3.64, 4.14, 13.1], [-5.48, 3.12, 14.41], [-5.45, 5.2, 15.82], [-7.2, 8.35, 6.94], [-5.4, 7.31, 8.23], [-7.2, 6.27, 9.62], [-5.43, 7.28, 13.1], [-7.23, 6.26, 14.41], [-7.26, 8.42, 15.71], [-9.01, -7.28, 6.94], [-10.82, 4.18, 8.23], [-12.62, 3.14, 9.62], [-10.87, 4.13, 13.15], [-0.03, -0.01, 14.56], [-8.99, -7.28, 15.86], [-1.79, 5.22, 6.94], [-9.01, -5.2, 8.23], [-1.79, 3.14, 9.62], [-9.03, -5.3, 13.03], [-1.82, 3.1, 14.47], [-1.74, 5.16, 15.71], [-3.59, 8.35, 6.94], [-10.82, -2.07, 8.23], [-3.59, 6.27, 9.62], [-10.9, -2.14, 13.01], [-3.63, 6.21, 14.41], [-3.63, 8.27, 15.76], [-1.79, -1.03, 6.94], [-3.6, 10.44, 8.23], [-5.4, 9.39, 9.62], [-3.65, 10.43, 13.15], [-5.44, 9.39, 14.47], [-1.89, -1.01, 15.86], [-6.05, -6.26, 33.38], [-5.45, -3.82, 31.88], [-7.26, 6.94, 29.59], [-6.05, -6.26, 28.09], [-5.45, -3.83, 25.55], [-7.26, 6.94, 23.87], [-9.7, 6.17, 21.84], [-5.52, -3.96, 20.03], [-7.31, 6.67, 18.18], [-7.25, -2.09, 33.38], [-6.65, 0.35, 31.88], [-4.86, -1.4, 29.59], [-7.26, -2.09, 28.09], [-6.66, 0.34, 25.55], [-4.85, -1.4, 23.87], [-7.26, -2.09, 21.77], [-6.51, 0.33, 20.04], [-4.4, -1.93, 18.09], [-8.46, 2.08, 33.38], [-7.85, 4.52, 31.88], [-6.06, 2.77, 29.59], [-8.46, 2.08, 28.09], [-7.86, 4.51, 25.55], [-6.05, 2.77, 23.87], [-8.38, 2.01, 21.89], [-7.87, 4.42, 20.07], [-5.81, 2.84, 18.18], [-3.04, -3.13, 33.38], [-2.44, -0.7, 31.88], [-4.25, 10.06, 29.59], [-3.05, -3.13, 28.09], [-2.44, -0.7, 25.55], [-4.25, 10.07, 23.87], [-3.15, -3.19, 21.88], [-2.4, -0.81, 20.12], [-3.97, 10.13, 18.16], [-4.24, 1.04, 33.38], [-3.64, 3.47, 31.88], [-1.85, 1.73, 29.59], [-4.25, 1.03, 28.09], [-3.65, 3.47, 25.55], [-1.84, 1.73, 23.87], [-4.17, 1.04, 21.85], [-3.57, 3.48, 20.07], [-1.92, 1.44, 18.17], [-5.45, 5.2, 33.38], [-4.84, 7.64, 31.88], [-3.05, 5.9, 29.59], [-5.45, 5.2, 28.09], [-4.85, 7.63, 25.55], [-3.05, 5.9, 23.87], [-5.45, 5.2, 21.77], [-4.91, 7.68, 20.06], [-3.25, 6.05, 18.18], [-0.03, -0.01, 33.38], [-8.45, -6.95, 31.88], [-10.27, 3.81, 29.59], [-0.04, -0.01, 28.09], [-8.46, -6.96, 25.55], [-10.27, 3.81, 23.87], [-0.04, -0.01, 21.92], [-8.57, -6.95, 20.12], [-10.46, 4.01, 18.17], [-1.24, 4.16, 33.38], [-9.66, -2.78, 31.88], [-7.86, -4.53, 29.59], [-1.24, 4.16, 28.09], [-9.66, -2.79, 25.55], [-7.86, -4.52, 23.87], [-10.26, -5.1, 21.88], [-9.74, -2.67, 20.03], [-8.52, -4.66, 18.09], [-2.44, 8.33, 33.38], [-10.86, 1.39, 31.88], [-9.07, -0.36, 29.59], [-2.44, 8.33, 28.09], [-10.87, 1.38, 25.55], [-9.06, -0.36, 23.87], [-2.49, 8.39, 21.84], [-10.8, 1.46, 20.12], [-8.84, 0.26, 18.1]], "relaxed_positions_A": [[-7.2, -4.16, 6.94], [-5.4, -5.2, 8.23], [-7.2, -6.24, 9.62], [-5.4, -5.13, 12.99], [-7.21, -6.17, 14.34], [-7.25, -4.02, 15.58], [-9.01, -1.03, 6.94], [-7.21, -2.07, 8.23], [-9.01, -3.11, 9.62], [-7.2, -2.0, 12.87], [-9.04, -3.05, 14.19], [-8.98, -0.97, 15.5], [-10.81, 2.1, 6.94], [-9.01, 1.06, 8.23], [-10.81, 0.01, 9.62], [-9.07, 1.16, 12.93], [-10.86, 0.07, 14.31], [-10.82, 2.12, 15.74], [-5.4, -1.03, 6.94], [-3.6, -2.07, 8.23], [-5.4, -3.11, 9.62], [-3.58, -2.0, 13.03], [-5.42, -3.01, 14.28], [-5.48, -0.9, 15.6], [-7.2, 2.1, 6.94], [-5.4, 1.06, 8.23], [-7.2, 0.01, 9.62], [-5.37, 1.15, 12.93], [-7.22, 0.13, 14.18], [-7.24, 2.17, 15.53], [-9.01, 5.22, 6.94], [-7.21, 4.18, 8.23], [-9.01, 3.14, 9.62], [-7.23, 4.28, 12.98], [-9.05, 3.24, 14.35], [-9.02, 5.37, 15.71], [-3.59, 2.1, 6.94], [-1.79, 1.06, 8.23], [-3.59, 0.01, 9.62], [-1.77, 1.11, 13.06], [-3.6, 0.11, 14.38], [-3.61, 2.18, 15.68], [-5.4, 5.22, 6.94], [-3.6, 4.18, 8.23], [-5.4, 3.14, 9.62], [-3.58, 4.25, 12.98], [-5.4, 3.22, 14.26], [-5.38, 5.22, 15.7], [-7.2, 8.35, 6.94], [-5.4, 7.31, 8.23], [-7.2, 6.27, 9.62], [-5.42, 7.37, 13.04], [-7.21, 6.33, 14.33], [-7.27, 8.41, 15.72], [-9.01, -7.28, 6.94], [-10.82, 4.18, 8.23], [-12.62, 3.14, 9.62], [-10.85, 4.25, 13.05], [-0.01, 0.07, 14.45], [-8.99, -7.2, 15.77], [-1.79, 5.22, 6.94], [-9.01, -5.2, 8.23], [-1.79, 3.14, 9.62], [-9.02, -5.17, 12.96], [-1.78, 3.21, 14.39], [-1.75, 5.32, 15.62], [-3.59, 8.35, 6.94], [-10.82, -2.07, 8.23], [-3.59, 6.27, 9.62], [-10.86, -2.0, 12.92], [-3.61, 6.32, 14.33], [-3.54, 8.35, 15.69], [-1.79, -1.03, 6.94], [-3.6, 10.44, 8.23], [-5.4, 9.39, 9.62], [-3.65, 10.51, 13.07], [-5.42, 9.44, 14.43], [-1.84, -0.98, 15.79], [-6.08, -6.66, 33.35], [-5.48, -4.22, 31.84], [-7.29, 6.54, 29.55], [-6.09, -6.66, 28.05], [-5.48, -4.23, 25.52], [-7.29, 6.54, 23.84], [-9.66, 5.85, 21.78], [-6.11, -4.68, 18.36], [-6.94, 6.35, 18.1], [-7.28, -2.49, 33.35], [-6.68, -0.05, 31.84], [-4.89, -1.79, 29.55], [-7.29, -2.49, 28.05], [-6.69, -0.06, 25.52], [-4.88, -1.79, 23.84], [-7.3, -2.5, 22.12], [-7.19, -1.91, 18.18], [-4.01, -2.04, 17.96], [-8.49, 1.68, 33.35], [-7.88, 4.12, 31.84], [-6.09, 2.37, 29.55], [-8.49, 1.68, 28.05], [-7.89, 4.11, 25.52], [-6.09, 2.38, 23.84], [-8.42, 1.66, 21.88], [-7.99, 4.08, 20.19], [-5.61, 2.42, 18.02], [-3.07, -3.53, 33.35], [-2.47, -1.09, 31.84], [-4.29, 9.67, 29.55], [-3.08, -3.53, 28.05], [-2.48, -1.1, 25.52], [-4.28, 9.67, 23.84], [-3.16, -3.55, 21.83], [-2.43, -1.09, 20.26], [-4.04, 10.03, 18.21], [-4.28, 0.64, 33.35], [-3.67, 3.08, 31.84], [-1.88, 1.33, 29.55], [-4.28, 0.64, 28.05], [-3.68, 3.07, 25.52], [-1.87, 1.33, 23.84], [-4.35, 0.59, 21.78], [-3.61, 3.03, 20.11], [-1.87, 1.22, 18.22], [-5.48, 4.81, 33.35], [-4.88, 7.25, 31.84], [-3.08, 5.5, 29.55], [-5.48, 4.81, 28.05], [-4.88, 7.24, 25.52], [-3.08, 5.5, 23.84], [-5.49, 4.81, 21.79], [-4.92, 7.3, 20.17], [-3.37, 5.5, 18.21], [-0.06, -0.4, 33.35], [-8.49, -7.34, 31.84], [-10.3, 3.42, 29.55], [-0.07, -0.4, 28.05], [-8.49, -7.35, 25.52], [-10.3, 3.42, 23.84], [0.03, -0.38, 21.86], [-8.6, -7.23, 20.06], [-10.43, 4.07, 18.1], [-1.27, 3.77, 33.35], [-9.69, -3.18, 31.84], [-7.9, -4.92, 29.55], [-1.27, 3.76, 28.05], [-9.7, -3.18, 25.52], [-7.89, -4.92, 23.84], [-10.32, -5.51, 21.94], [-10.22, -1.74, 18.2], [-8.98, -5.03, 18.06], [-2.47, 7.94, 33.35], [-10.89, 0.99, 31.84], [-9.1, -0.75, 29.55], [-2.48, 7.93, 28.05], [-10.9, 0.99, 25.52], [-9.09, -0.75, 23.84], [-2.5, 7.87, 21.94], [-10.8, 0.73, 20.08], [-8.78, 0.94, 17.87]], "largest_force_eV_per_A": 0.073}, "notes_on_the_results": {"warnings": ["Sb₂Te has few states at its Fermi level, which its faces, strain or doping can therefore move, and it's calculated without spin–orbit coupling. On this k-mesh its slab shows a gap of 0.14 eV, within which that level is unsure, and the standard errors allow half of it.", "The joined cell has rearranged, moving an atom of Sb in Sb₂Te by 2.6 Å, and another search could end elsewhere.", "The crystals have begun to react or mix, and the values include that. These atoms have lost at least half of their shortest bonds to their own crystal, and are bonded to the other: 1 Sb of Sb₂Te (from Te to Y)."]}, "run_times": ["structure search with the learned potential PET-MAD and D3 (159 atoms): 239 s on 16 vCPUs (AMD EPYC).", "r²SCAN+rVV10 relaxation of a slab in our DFT code, 7 runs (81 to 159 atoms): 80 to 3,797 s each on 16 vCPUs (AMD EPYC, Intel Xeon).", "r²SCAN+rVV10 single point of a slab in our DFT code, 2 runs (159 atoms): 452 to 901 s each on 60 vCPUs (Intel Xeon).", "r²SCAN+rVV10 relaxation of a slab in our DFT code (78 atoms): 476 s on 16 vCPUs (Intel Xeon).", "r²SCAN+rVV10 single point of a slab in our DFT code (78 atoms): 384 s on 16 vCPUs (AMD EPYC).", "r²SCAN+rVV10 single point of a slab in our DFT code, 2 runs (81 atoms): 92 to 181 s each on 16 vCPUs (AMD EPYC)."]}